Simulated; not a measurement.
{"formula": "C6H12O12·2H2O", "space_group": "P-1", "property": "relaxed structure and formation energy", "method": {"name": "r²SCAN+rVV10", "program": "dft", "known_error": "On molecular and organic crystals with hydrogen in our tests, none with a Hubbard U, it put 14 formation energies 0.1 eV per atom below their measured enthalpies, and made volumes 5% too small, on average. Its competing phases and elements may have used any of our builds. Put on one zero, their energies agreed within 0.13 meV per atom in nine of ten, but about one magnetic run in fifty ended in another state."}, "notes": ["The hull is built from a list of measured and predicted phases of these elements, in the same method. Most of those were relaxed by a learned potential and then loosely by DFT, which in a few left the potential's cell as it was.", "The formation energy leaves out zero-point energy, which matters with so much hydrogen.", "The cohesive energy is relative to free atoms, and not to free molecules.", "A label such as C1 counts that element's sites, in the structure's order.", "The formation energy is relative to graphite, H₂ molecules and O₂ molecules.", "Our list of phases has no other structure of this formula, so none was compared.", "In a crystal of molecules, the gap in r²SCAN+rVV10 was typically 35 to 45% narrower than by G₀W₀ in our tests."], "structure": {"cell": {"a": 6.104, "b": 6.85, "c": 7.21, "alpha": 100.69, "beta": 100.41, "gamma": 114.72}, "sites": [["C", "2i", 0.1275, 0.0903, 0.3487], ["C", "2i", 0.1631, 0.0426, 0.6993], ["C", "2i", 0.2503, 0.2082, 0.5735], ["H", "2i", 0.2292, 0.749, 0.8653], ["H", "2i", 0.1593, 0.7715, 0.5471], ["H", "2i", 0.1828, 0.1971, 0.1188], ["H", "2i", 0.2007, 0.4245, 0.7591], ["H", "2i", 0.1821, 0.7053, 0.0621], ["H", "2i", 0.3976, 1.0132, 0.331], ["H", "2i", 0.4483, 0.2304, 0.938], ["H", "2i", 0.4052, 0.5454, 0.3604], ["O", "2i", 0.1822, 0.3783, 0.6179], ["O", "2i", 0.1903, 0.2608, 0.2549], ["O", "2i", 0.2129, 0.9395, 0.2832], ["O", "2i", 0.2515, 0.6665, 0.9585], ["O", "2i", 0.2599, 0.1661, 0.8965], ["O", "2i", 0.2632, 0.8895, 0.6718], ["O", "2i", 0.4891, 0.7089, 0.3835]], "relaxed_in": "r²SCAN+rVV10", "before_relaxation": {"source": "a measured one from the Crystallography Open Database", "space_group": "P-1", "cell": {"a": 6.183, "b": 7.06, "c": 7.302, "alpha": 100.69, "beta": 99.85, "gamma": 115.87}, "sites": [["C", "2i", 0.1274, 0.0886, 0.3502], ["C", "2i", 0.1627, 0.043, 0.6963], ["C", "2i", 0.2514, 0.2047, 0.5717], ["H", "2i", 0.1726, 0.7124, 0.8599], ["H", "2i", 0.1775, 0.798, 0.5673], ["H", "2i", 0.1859, 0.2043, 0.145], ["H", "2i", 0.2113, 0.4125, 0.7337], ["H", "2i", 0.2211, 0.7469, 0.0599], ["H", "2i", 0.3613, 0.9998, 0.3237], ["H", "2i", 0.4098, 0.2106, 0.9268], ["H", "2i", 0.4196, 0.5804, 0.3742], ["O", "2i", 0.1899, 0.3728, 0.6161], ["O", "2i", 0.1935, 0.2556, 0.2578], ["O", "2i", 0.2079, 0.9402, 0.2836], ["O", "2i", 0.2419, 0.6603, 0.9544], ["O", "2i", 0.2581, 0.1646, 0.8918], ["O", "2i", 0.2611, 0.8958, 0.6702], ["O", "2i", 0.4887, 0.7131, 0.3874]]}}, "values": {"formation_energy_eV_per_atom": -0.934, "energy_above_hull_meV_per_atom": 124, "cohesive_energy_eV_per_atom": 4.36, "band_gap_eV": 5.53, "gap_is_direct": false, "least_direct_gap_eV": 5.82, "density_g_per_cm3": 2.01, "volume_Å3_per_atom": 7.15, "magnetic_order": "none", "dimensions_of_bonding": 0, "is_polar": false, "nearest_neighbours_Å": {"H–O": 0.97, "C–O": 1.39}, "neighbours": {"C1, C2 and C3": "2 O at 1.39 to 1.42 Å and 2 C at 1.55 to 1.56 Å", "H1, H2, H3, H4, H5 and H6": "1 O at 0.97 to 0.98 Å, facing 1 O at 1.75 to 1.96 Å (O–H···O 139 to 163°)", "H7 and H8": "1 O at 0.98 to 1.00 Å, facing 1 O at 1.62 to 1.75 Å (O–H···O 161 to 170°)", "O1, O2, O3, O5, O6 and O7": "1 H at 0.98 to 1.00 Å and 1 C at 1.39 to 1.42 Å", "O4": "2 H at 0.97 and 0.98 Å (106° apart)"}, "lowest_mixture_of_other_formulas": [{"formula": "H2O", "space_group": "R-3", "share_of_atoms": 0.667, "formation_energy_eV_per_atom": -1.067, "structure_is_from": "the Materials Project"}, {"formula": "CO2", "space_group": "Pa-3", "share_of_atoms": 0.25, "formation_energy_eV_per_atom": -1.384, "structure_is_from": "the Materials Project"}, {"formula": "C", "share_of_atoms": 0.083}], "energy_above_that_mixture_meV_per_atom": 124}, "measured": ["Measured at 295 K: a = 6.183 Å, b = 7.060 Å, c = 7.302 Å, α = 100.69°, β = 99.85° and γ = 115.87° (Acta Crystallographica E, 2005; COD 2205776). The relaxed volume is 4.7% smaller. In the measured cell, the relaxed fractional coordinates put every atom but H within 0.08 Å of its measured place, and every H within 0.33 Å. A measured place of H is often rough, above all where it was found with X-rays, which hardly see H and put it too near the atom that it is bonded to.", "Measured: volume 7.50 Å³/atom (295 K, diffraction)."], "notes_on_the_results": {"notes": ["DFT reaches this structure both by itself and after a learned potential has taken the relaxation's first steps. No distortion of lower symmetry was looked for, except any that an order of spins or orbitals brings, so the crystal may be unstable against one.", "The strongest bonds, judged by their lengths, form separate C₆H₁₂O₁₂ and H₂O groups, and the shortest contact between those is H–O at 1.62 Å. Between atoms other than H it is O–O at 2.62 Å.", "The relaxed crystal is itself among the listed phases, and the Materials Project or the COD lists a sample in its space group.", "No moments survive from a start with parallel spins.", "The band gap is indirect, from the zone-boundary point k = (0.5, −0.5, 0) to Γ. The least direct gap lies at Γ. Here k is in the reciprocal axes of the conventional cell."]}, "run_times": {"relaxation_and_ground_state": ["The learned potential PET-MAD, first guess at the structure, which DFT may not use (36 atoms): 21 s on 4 vCPUs (AMD EPYC).", "r²SCAN+rVV10 single point, 2 runs (36 atoms, 48 k-points, spin-polarised): 10 s each on 16 vCPUs (AMD EPYC).", "r²SCAN+rVV10 relaxation, 4 runs (36 atoms): from 10 s (36 k-points, 8 steps) to 16 s (180 k-points, 2 steps) on 16 vCPUs (AMD EPYC), summing to 52 s.", "r²SCAN+rVV10 single point with band energies, 3 runs (36 atoms, 48 k-points): from 8 s (bands at 29 k-points) to 13 s (bands at 15 k-points) on 16 vCPUs (Intel Xeon), summing to 32 s.", "Together these used 29 vCPU-minutes."]}}